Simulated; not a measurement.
{"formula": "CdTlSb", "space_group": "Pnma", "property": "surface energy and work function", "of": {"face": "(1 0 0)", "termination": "Tl, with Cd at 1.29 Å beneath it as cut"}, "method": {"name": "r²SCAN+rVV10 on a slab", "program": "dft", "known_error": "In our r²SCAN tests, work functions were 0.2 eV too low on average and up to 0.7 (37 faces of 16 crystals), and five elements' mean surface energies within 21% of measurement; compounds' are untested."}, "notes": ["The surface stress is rough: in our test on one face of a metal, it went from 0.8 to 1.9 N/m with the mesh and the thickness.", "The cut parts a slightly buckled plane of atoms, and a face that ends in the whole plane can have very different values.", "The cut breaks 14.8 Cd–Tl (3.43 to 3.67 Å), 9.9 Tl–Sb (3.63 Å), 4.9 Cd–Sb (3.01 Å) and 4.9 Tl–Tl (3.79 Å) bonds per nm², for the two new faces together.", "The slab is bare and stoichiometric. A learned potential (PET-OMat) chose its cut and starting positions, from which r²SCAN+rVV10 relaxed it. A reconstruction may have been missed, and no other thickness was tried.", "The values leave out spin–orbit coupling."], "caution": "Some of these results are doubtful; see the notes after them.", "values": {"surface_energy_J_per_m2": 0.45, "work_function_eV": null, "tensile_surface_stress_averaged_over_directions_N_per_m": 0.8, "outer_atoms_move_out_from_slab_middle_A": {"Tl": -0.08}}, "structure": {"cell": {"a": 8.481, "b": 4.897, "c": 8.288}, "sites": [["Cd", "4c", 0.157, 0.25, 0.0884], ["Tl", "4c", 0.0051, 0.25, 0.6743], ["Sb", "4c", 0.3022, 0.25, 0.4027]], "relaxed_in": "r²SCAN+rVV10", "starting_structure": "a measured one from the Crystallography Open Database", "slab": {"atoms": 24, "thickness_A": 17.0, "surface_cell": {"a": 4.9, "b": 8.29, "gamma": 90.0}}}, "ground_state": {"method": "r²SCAN+rVV10", "program": "dft", "energy_above_hull_meV_per_atom": 0, "magnetic_order": "none"}, "notes_on_the_results": {"notes": ["The crystal has next to no gap, but the slab has one of 0.37 eV, and its Fermi level is taken at the middle of that. So its levels are unreliable, and aren't given as values.", "The remaining notes are on the crystal's structure and ground state.", "The ground state's bands, in r²SCAN+rVV10, touch or overlap only slightly, and that functional can close a real gap."]}, "run_times": {"this_property": ["The learned potential PET-OMat, first guess at the structure, which DFT may not use (12 atoms): 9 s on 4 vCPUs (AMD EPYC).", "The learned potential PET-OMat, screening and relaxations of candidate slabs, 3 runs (at most 128 atoms): from 52 s (1 face) to 4.9 min (15 faces) on 16 vCPUs (Intel Xeon), summing to 6.7 min.", "r²SCAN+rVV10 relaxation in a fixed cell, 4 runs (24 atoms, cell with vacuum): from 26 s (40 k-points, 5 steps) to 2.6 min (40 k-points, 8 steps) on 16 vCPUs, summing to 6.9 min.", "r²SCAN+rVV10 single point, 7 runs: from 25 s (12 atoms, 672 k-points) to 1.9 min (24 atoms, 84 k-points, cell with vacuum) on 16 vCPUs (Intel Xeon), summing to 7.9 min.", "r²SCAN+rVV10 single point with band energies, 3 runs (24 atoms, cell with vacuum): from 88 s (60 k-points, bands at 18 k-points) to 2.0 min (84 k-points, bands at 22 k-points) on 16 vCPUs (Intel Xeon), summing to 5.3 min.", "Together these used 7.1 vCPU-hours.", "These runs were for 4 cuts of its faces together."]}}